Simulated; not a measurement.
{"formula": "NaIn(SeO4)2", "space_group": "C2/m", "property": "spin–orbit splittings at the band edges", "method": {"name": "r²SCAN with spin–orbit coupling", "program": "dft", "known_error": "In our tests on 11 semiconductors with no atom heavier than tellurium, r²SCAN's split-off energies were typically 5% under the measured ones (in Carrier and Wei, arXiv:cond-mat/0403409), while its gaps are usually too narrow, and its spin splittings have had only one test against measurement (Sakano et al., arXiv:1205.3005)."}, "notes": ["The bands, and so the gap, were made self-consistent with spin–orbit coupling, with no atom moved.", "The crystal has an inversion, which with time reversal keeps every level twofold, so no band's spins are split.", "Coordinates of k are in the reciprocal axes of the conventional cell.", "The remaining notes are on the crystal's structure and ground state.", "The gap in r²SCAN is typically 20 to 30% too narrow, by our tests."], "structure": {"cell": {"a": 8.41, "b": 5.579, "c": 7.279, "beta": 90.88}, "sites": [["Na", "2a", 0, 0, 0], ["In", "2c", 0, 0, 0.5], ["Se", "4i", 0.3617, 0, 0.7318], ["O", "4i", 0.2508, 0, 0.5424], ["O", "4i", 0.2696, 0, 0.9231], ["O", "8j", 0.0218, 0.2588, 0.279]], "relaxed_in": "r²SCAN", "starting_structure": "a calculated one, made by putting other elements into a structure from the Materials Project or the Crystallography Open Database and relaxing it with the learned potential PET-OMat"}, "values": {"r²SCAN_gap_without_the_coupling_eV": 3.26, "r²SCAN_gap_with_the_coupling_eV": 3.27, "valence_top_at": "zone-boundary point k = (1, 0, 0)", "conduction_bottom_at": "Γ", "valence_spin_splitting_meV": 0, "valence_spin_splitting_coefficient_α_eV_Å": 0, "conduction_spin_splitting_meV": 0, "conduction_spin_splitting_coefficient_α_eV_Å": 0}, "ground_state": {"method": "r²SCAN", "program": "dft", "energy_above_hull_meV_per_atom": 0, "magnetic_order": "none"}, "notes_on_the_results": {"notes": ["Without the coupling, neither edge is a threefold level that lies clear of the other bands, so no split-off energy is given."]}, "run_times": {"this_property": ["r²SCAN+SOC single point with band energies (12 atoms, 48 k-points, with a search for the band edges over many further k-points): 8 s on 16 vCPUs (AMD EPYC)."]}}